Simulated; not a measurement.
{"formula": "SrCa2O3", "space_group": "P-3m1", "property": "refractive index and optical absorption", "method": {"name": "r²SCAN by independent particles, moved to HSE06's gap, without excitons, local fields, phonons or spin–orbit coupling", "program": "dft", "known_error": "In our tests on 54 crystals with direct gaps over 1.2 eV, it missed the refractive index measured below the gap by 3% on average, while Abbe numbers were about a quarter too high, and absorption near the edge was often only half the measured."}, "notes": ["The onsets rest on HSE06's gap, which is too narrow in such oxides, and leave out excitons, which lower a real edge and so take back some of that error: little of it in MgO, and more than all of it in cubic Li₂O.", "The remaining notes are on the crystal's structure and ground state.", "The gap in r²SCAN is typically 20 to 30% too narrow, by our tests."], "structure": {"cell": {"a": 3.474, "c": 8.535}, "sites": [["Sr", "1a", 0, 0, 0], ["Ca", "2d", "1/3", "2/3", 0.3401], ["O", "1b", 0, 0, 0.5], ["O", "2d", "1/3", "2/3", 0.8198]], "relaxed_in": "r²SCAN", "starting_structure": "a calculated one from the Open Quantum Materials Database"}, "values": {"refractive_index_at_long_wavelengths": 1.82, "electronic_permittivity": 3.33, "refractive_index_at_589_nm": 1.85, "birefringence_at_long_wavelengths": 0.0, "birefringence_at_589_nm": 0.001, "abbe_number": 40, "onset_of_direct_absorption_at_1_per_μm_eV": 5.31, "onset_above_band_gap_eV": 0.31, "onset_of_direct_absorption_at_10_per_μm_eV": 5.51, "direct_absorption_at_589_nm_per_μm": 0, "efficiency_of_an_ideal_solar_cell_0.5_μm_thick_by_direct_absorption_percent": 0.0}, "ground_state": {"method": "r²SCAN", "program": "dft", "energy_above_hull_meV_per_atom": 25, "magnetic_order": "none"}, "notes_on_the_results": {"notes": ["Every transition is moved up by 1.09 eV, which makes the least direct gap 5.31 eV, as in HSE06. The band gap in HSE06 is 5.00 eV, and without phonons nothing is absorbed between the two.", "The transition across r²SCAN's least direct gap, at M, is allowed: its Kane energy 2|p|²/m is 2.6 eV, as a mean over polarisations (2.5 across c and 2.7 along c). That is summed over the 2 transitions within about 0.03 eV of the lowest.", "The polarisations' onsets lie close together: their spread, from where one reaches 1 per μm to where all do, is 0.01 eV.", "Up to 12 eV, the mean ε₂, smoothed, has peaks of 4.8 at 10.0 eV and 6.4 at 11.1 eV."]}, "run_times": {"this_property": ["HSE06 single point with band energies (6 atoms, 81 k-points, bands at 1 k-point): 13 s on 16 vCPUs (Intel Xeon).", "r²SCAN single point with independent-particle optics, 2 runs (6 atoms, 243 k-points): 8 s (1 k-point for the optics, 27 empty bands) and 6.0 min (35 empty bands) on 4 vCPUs (Intel Xeon).", "Together these used 28 vCPU-minutes."]}}